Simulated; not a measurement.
{"formula": "BiCrTiO6", "space_group": "P4_2nm", "property": "electronic permittivity and Born charges", "method": {"name": "HSE06 perturbation theory, with the ions held, on the structure from r²SCAN+U (U = 1 eV on Cr and 1.4 eV on Ti), in its magnetic order", "program": "dft", "known_error": "In our tests of HSE06 on 15 magnetic insulators, beside four in which it gave no value or didn't finish, the electronic permittivity was typically 6% from the measured one, and no crystal's mean error was much over 10%, except in two compounds of Eu, whose values were 20 and 51% too high."}, "notes": ["The indices and the reflectance, at normal incidence, hold well below the gap and above the vibrations, and the polarisability is by Clausius and Mossotti's relation. A single permittivity is a mean over directions, and the single index and the reflectance follow from the mean electronic permittivity. The principal indices are listed lowest first, and the birefringence is their spread.", "Tensors have x along a and y in the plane of a and b, and a Born tensor is that of the atom at its site's listed position, with a row for each direction of the field. An element's sites are numbered in the structure's order.", "The structure's stability wasn't tested in HSE06.", "The values leave out spin–orbit coupling.", "The remaining notes are on the crystal's structure and ground state.", "In our tests on oxides, the gap in r²SCAN with a U missed measured ones by 0.5 eV on average, and was about as often too wide as too narrow.", "r²SCAN+U can choose the wrong magnetic order, or give one to a crystal that really has none."], "caution": "Some of these results are doubtful; see the notes after them.", "structure": {"cell": {"a": 4.688, "c": 9.299}, "sites": [["Bi", "2a", 0, 0, 0], ["Cr", "2a", 0, 0, 0.3331], ["Ti", "2a", 0, 0, 0.6646], ["O", "4c", 0.1829, 0.1829, 0.5024], ["O", "4c", 0.1995, 0.1995, 0.8241], ["O", "4c", 0.2002, 0.2002, 0.1754]], "relaxed_in": "r²SCAN+U (U = 1 eV on Cr and 1.4 eV on Ti)", "starting_structure": "a calculated one from the Alexandria database"}, "values": {"electronic_permittivity": 5.86, "refractive_index": 2.42, "principal_refractive_indices": [2.339, 2.339, 2.576], "birefringence": 0.237, "reflectance_below_the_gap": 0.172, "electronic_polarisability_Å3_per_formula_unit": 15.1, "electronic_permittivity_tensor": [[5.47, 0, 0], [0, 5.47, 0], [0, 0, 6.64]], "born_charges_e": [{"site": "Bi", "mean": 5.41, "tensor": [[5.29, -0.78, 0], [-0.78, 5.29, 0], [0, 0, 5.63]]}, {"site": "Cr", "mean": 3.41, "tensor": [[3.24, -0.79, 0], [-0.79, 3.24, 0], [0, 0, 3.76]]}, {"site": "Ti", "mean": 6.35, "tensor": [[5.96, -0.83, 0], [-0.83, 5.96, 0], [0, 0, 7.12]]}, {"site": "O1", "mean": -2.65, "tensor": [[-2.39, -1.13, 0.46], [-1.13, -2.39, 0.46], [0.19, 0.19, -3.17]]}, {"site": "O2", "mean": -2.54, "tensor": [[-2.27, -0.99, -0.4], [-0.99, -2.27, -0.4], [-0.4, -0.4, -3.09]]}, {"site": "O3", "mean": -2.39, "tensor": [[-2.58, -1.39, 0.1], [-1.39, -2.58, 0.1], [0.11, 0.11, -2.0]]}]}, "ground_state": {"method": "r²SCAN+U", "program": "dft", "energy_above_hull_meV_per_atom": 96, "magnetic_order": "antiferromagnetic"}, "notes_on_the_results": {"notes": ["Where the gap without exact exchange is narrow or closed, as it is here, HSE06's electronic permittivity can be far off. In our test on PbS, as HSE06 relaxed it, it was 24% too low."]}, "run_times": {"this_property": ["HSE06 single point (18 atoms, 75 k-points, spin-polarised): 80 s on 16 vCPUs (Intel Xeon).", "HSE06 DFPT permittivity and Born charges with their ground state (18 atoms, 75 k-points, further k-points of its own for the field's response, spin-polarised): 16 min on 32 vCPUs (Intel Xeon).", "Together these used 8.7 vCPU-hours."]}}